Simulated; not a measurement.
{"step": "O2* → 2 O*", "covered_by": "(Cp)*, 3 in the cell, or 1.7 a nm²", "abbreviations": {"Cp": "cyclopentadienyl, C5H5"}, "face": "Rh(211)", "about": "Part of a network of reactions for the thermal atomic layer deposition of Rh on itself. The slab was cut from the crystal at rev-vdW-DF2's lattice (a = 3.811 Å), and is 8.4 Å thick, with its lowest 50% of atoms held. It has (111) terraces three atoms wide, between (100) steps. In rev-vdW-DF2's tests of this slab with Cl, CO and an adatom, a finer k-mesh than the energies' moved an energy of adsorption by up to 0.02 eV (1.3%), a wider cell (where the site was the same) by 0.006 eV (0.4%), and more held layers by 0.03 eV (1.7%), where the percentages are of those energies' mean size. The clean slab has no moment in rev-vdW-DF2, but r²SCAN+rVV10 has a magnetic state that is 2 meV an atom lower, which isn't used.", "method": "Plane-wave PAW DFT in our DFT code. rev-vdW-DF2 made the structures and vibrations, from starts that learned potentials proposed, and r²SCAN+rVV10, optB88-vdW and RPBE are single points on those structures. optB88-vdW is close kin to rev-vdW-DF2, so their agreement shows little. RPBE has no dispersion, so it binds large fragments too weakly, to the slab and to each other. A star marks what is adsorbed. Energies are electronic, with no zero-point energy unless they say so. PET-MAD ran with D3 dispersion. The slab is Rh120, with its lowest 60 atoms held, in a cell of 1.78 nm² by 25 Å, with a dipole correction. Its k-mesh is 2×2 shifted for structures and 2×2 shifted for energies, which are extrapolated from a Gaussian smearing of 0.2 eV. Each energy had a search for lower electronic states. rev-vdW-DF2's also tested for a magnet, and the other methods have spin only where it found one. In a bond or a structure the slab's atoms are marked (s) and the layer's (l), and z is from the slab's highest atom under the layer alone. Atoms count as bonded within 1.22 times the sum of their covalent radii plus 0.1 Å, and hollows of different stacking aren't told apart. Wavenumbers are with the slab held still, so by the reduced mass the stretch of a bond to one of its atoms is too low, by up to about half where that atom is much the lighter. The layer is held still too, so the stretch of a heavy atom's bond to one of its light atoms can be several times too low. The layer's copies are spectators, and whatever the equation names is added to them. Every structure has that same count, which stay whole on the slab but are arranged anew, and its energy is taken against the layer alone, as its own search arranged it, which needn't be the lowest way. What is added can squeeze the spectators into the rest of a small cell, which can cost more than on a wide face at this coverage. Only a metal atom that is added, bare or in a complex, may bond to spectators, and not if one of its ligands is their like. Any other bond to one counts as another species, and so as another step. Whether such a layer would form, or last at a process's temperature, isn't tested here. Each reactant and product is at its lowest found, in a cell of its own with the whole layer. But O2* was sought by landing the free molecule, so a lower form may lie behind a barrier. A path may pass through such a form, and the values still count from the given one.", "the_layer_alone_in_rev-vdW-DF2": {"copies_by_their_bonds": {"C to 1 Rh (×5)": 3}}, "search": "The learned potential PET-MAD began 18 scans and 40 guesses with the bonds half made, tried tops in 112 further arrangements of the spectators, and refined the lowest. DFT tried 3 of its lowest paths, and a lower one may exist. Moves between sites, of the spectators too, are taken to be faster than the step.", "known_errors": ["Against 15 barriers of small molecules on Ru, Rh, Ir and NiAl, derived from measurements (three are those of functionals that match molecular beams, one of them RPBE), the mean absolute error was 0.41 eV (46% of the mean size) in rev-vdW-DF2, 0.50 (55%) in r²SCAN+rVV10, 0.35 (39%) in optB88-vdW and 0.16 (18%) in RPBE. On average rev-vdW-DF2 put the 7 from the gas 0.56 eV (77%) too low, the 5 splittings on the surface 0.29 eV (31%) too low and the 3 recombinations 0.28 eV (22%) too high. In rev-vdW-DF2, 29 differences between them of over 0.2 eV (0.87 on average) were 58% off, and 86% had the right sign. So rev-vdW-DF2 missed our pass mark (0.2 eV and 25%, with differences under 50% off and 85% right in sign). RPBE met it. Trends between faces are barely tested. No measured case had a halogen, a precursor or a large ligand, or was on Mo or a silicide.", "That check is of clean faces. Among spectators only two values were checked, water's binding among O on Ru and CO's barrier to burning among O on Rh (with 0.44 of a layer, against the measured 0.5), and the mean absolute error was 0.18 eV (20% of the mean size) in rev-vdW-DF2, 0.33 (37%) in r²SCAN+rVV10, 0.18 (21%) in optB88-vdW and 0.27 (30%) in RPBE. These are too few for a pass.", "A lower arrangement may exist. A fragment that is no step's reactant has seldom had such a start.", "Of 161 random states and tops on covered faces, a search twice as long from another seed found one lower by over 0.1 eV for 29 (18%), by 1.12 eV at most, and only a higher one for 25. It found one for 1 of the 2 that had none.", "In 14 random cases with no spin in the narrower cells, VASP's r²SCAN+rVV10 gave the saddles' heights over their two ends within 0.008 eV of this program's on average (1.0% of their mean size), and 0.04 eV at worst."], "outcome": "The top is a saddle that was converged on DFT's forces, with a negative curvature along its mode. DFT relaxations from its two sides gave the structures before and after it. Those could stop at 0.05 eV/Å, so either may be a shelf and no true minimum.", "top_above_the_reactants_eV": {"covered": {"rev-vdW-DF2": 0.2, "r²SCAN+rVV10": 0.29, "optB88-vdW": 0.17, "RPBE": 0.2, "range": "0.12 eV, 56% of their mean size (0.12 eV without RPBE)"}}, "top_above_the_free_molecule_eV": {"covered": {"rev-vdW-DF2": -2.19, "r²SCAN+rVV10": -2.03, "optB88-vdW": -2.25, "RPBE": -1.55, "range": "0.70 eV, 35% of their mean size (0.22 eV without RPBE)", "signs": "agree"}, "clean": {"rev-vdW-DF2": -1.99, "r²SCAN+rVV10": -1.82, "optB88-vdW": -2.04, "RPBE": -1.42}}, "top_above_the_products_eV": {"covered": {"rev-vdW-DF2": 2.63, "r²SCAN+rVV10": 2.87, "optB88-vdW": 2.62, "RPBE": 2.59, "range": "0.28 eV, 10% of their mean size (0.25 eV without RPBE)"}, "clean": {"rev-vdW-DF2": 2.68, "r²SCAN+rVV10": 2.93, "optB88-vdW": 2.66, "RPBE": 2.56}}, "reaction_energy_eV": {"covered": {"rev-vdW-DF2": -2.44, "r²SCAN+rVV10": -2.58, "optB88-vdW": -2.45, "RPBE": -2.39, "range": "0.19 eV, 8% of their mean size (0.14 eV without RPBE)", "signs": "agree"}}, "rise_of_the_top_from_the_clean_face_eV": {"rev-vdW-DF2": -0.2, "r²SCAN+rVV10": -0.22, "optB88-vdW": -0.21, "RPBE": -0.13, "range": "0.09 eV, 47% of their mean size (0.02 eV without RPBE)", "signs": "agree"}, "rates": {"about": "By transition-state theory, at kT/h over the highest in free energy of the top and the two sides, with no tunnelling, diffusion or count of equivalent paths. Where two fragments meet, a constant is per site, and is to be multiplied by both coverages. The adsorbate's atoms vibrate harmonically on a rigid slab, with imaginary modes and those under 50 cm⁻¹ raised to that, which understates the entropy of what is loosely bound. They leave out the layer's own vibrations and the entropy of its arrangements.", "°C": [200, 300, 400], "forward": {"rev-vdW-DF2_zero_point_change_to_the_top_eV": -0.03, "rev-vdW-DF2_prefactor_over_the_top_at_300_°C_per_s": "8.2e+12", "log10_rate_constant_per_s": {"rev-vdW-DF2": [11.1, 11.5, 11.7], "r²SCAN+rVV10": [10.1, 10.6, 11.0], "optB88-vdW": [11.4, 11.7, 11.9], "RPBE": [11.1, 11.5, 11.7], "range": [1.3, 1.1, 0.9], "range_without_RPBE": [1.3, 1.1, 0.9]}}, "backward": {"rev-vdW-DF2_zero_point_change_to_the_top_eV": -0.03, "rev-vdW-DF2_prefactor_over_the_top_at_300_°C_per_s": "1.1e+13", "log10_rate_constant_per_s": {"rev-vdW-DF2": [-14.7, -9.8, -6.4], "r²SCAN+rVV10": [-17.2, -11.9, -8.2], "optB88-vdW": [-14.6, -9.7, -6.3], "RPBE": [-14.2, -9.4, -6.0], "range": [3.0, 2.5, 2.2], "range_without_RPBE": [2.6, 2.2, 1.9]}}, "from_the_gas": {"about": "Of an ideal gas that is trapped at every collision, and then either leaves or takes this step, on 15 sites a nm². It assumes a free way to where the path begins, which may be a ready hole in the layer, so the real chance may be orders of magnitude lower.", "collisions_per_site_and_s_at_10_Pa": [14000.0, 13000.0, 12000.0], "log10_chance_per_collision_if_the_way_in_is_free": {"rev-vdW-DF2": [0.0, 0.0, 0.0], "r²SCAN+rVV10": [0.0, 0.0, 0.0], "optB88-vdW": [0.0, 0.0, 0.0], "RPBE": [0.0, 0.0, 0.0], "range": [0.0, 0.0, 0.0], "range_without_RPBE": [0.0, 0.0, 0.0]}}}, "in_rev-vdW-DF2": {"apart": {"O2*": "O to 1 Rh (×2)", "O*": "O to 2 Rh"}, "along_the_path": {"before": {"eV_against_the_top_on_the_structures_mesh": -0.15, "parting_O1–O2_Å": 1.4, "bonded": "O to 1 Rh (×2)"}, "top": {"eV_against_the_top_on_the_structures_mesh": 0.0, "parting_O1–O2_Å": 1.69, "bonded": "O to 1 Rh (×2)"}, "after": {"eV_against_the_top_on_the_structures_mesh": -1.63, "parting_O1–O2_Å": 4.09, "bonded": "O to 2 Rh; O to 1 Rh"}}, "at_the_top": {"bonds_to_the_slab_Å": {"O1–Rh(s)": [1.82], "O2–Rh(s)": [1.82]}, "bader_charge_e": -0.91, "bader_charges_e": {"O1": -0.45, "O2": -0.46}, "work_function_eV": {"the_layer_alone": 4.18, "with_it": 4.45}, "wavenumbers_cm-1": "399i 80 206 252 568 588", "to_the_nearest_spectators_Å": ["O1–H(l) 2.90", "O2–H(l) 3.28", "O2–H(l) 4.40"], "structure_Å": "O1 0.00 0.00 1.72; O2 -0.34 1.66 1.72; Rh(s) -0.45 -0.60 0.06; Rh(s) -0.98 2.04 0.06; H(l) 2.61 1.26 1.74; H(l) -2.98 3.57 2.06; H(l) 1.99 5.40 1.71"}}, "notes": ["Some of the clean face's values are from a cell of another width."], "doubts": ["The barrier to getting through the layer from the gas has no estimate here, and may be what limits this step.", "Some of these results are doubtful; see the notes after them."], "notes_on_the_results": {"doubts": ["On PET-MAD 7 of 56 starts of O2* broke up, so it may split where it reaches the slab, as most of those starts put it in a ready hole in the layer. Its state is only the lowest that stayed whole."]}, "run_times": ["a search for a fragment's layers with the learned potential PET-MAD (220 atoms): 8,551 s on 16 vCPUs (AMD EPYC).", "anneals by molecular dynamics, and relaxations with a learned potential, and not DFT (150 atoms): 144 s on one shared H100.", "relaxations with a learned potential, and not DFT (150 atoms): 2 s on one shared H100.", "rev-vdW-DF2 relaxation of a slab in our DFT code, 5 runs (150 atoms): 284 to 1,028 s each on 16 vCPUs (AMD EPYC, Intel Xeon).", "rev-vdW-DF2 single point on a slab in our DFT code, with a search for lower electronic states, 4 runs (150 to 152 atoms): 117 to 1,542 s each on 16 vCPUs (AMD EPYC, Intel Xeon).", "a search for a fragment's poses with the learned potential PET-MAD (122 atoms): 332 s on 16 vCPUs (Intel Xeon).", "a search for a step's saddles with the learned potential PET-MAD, 2 runs (122 to 152 atoms): 1,060 to 2,153 s each on 16 vCPUs (AMD EPYC, Intel Xeon).", "a search for a fragment's poses among spectators with the learned potential PET-MAD (152 atoms): 507 s on 16 vCPUs (AMD EPYC).", "rev-vdW-DF2 search for a saddle and its ends in our DFT code, with the learned potential PET-MAD choosing the steps (152 atoms): 4,634 s on 16 vCPUs (Intel Xeon).", "r²SCAN+rVV10 single point on a slab in our DFT code, with a search for lower electronic states, 2 runs (150 to 152 atoms): 335 to 576 s each on 16 vCPUs (AMD EPYC, Intel Xeon).", "optB88-vdW single point on a slab in our DFT code, with a search for lower electronic states, 2 runs (150 to 152 atoms): 198 to 350 s each on 16 vCPUs (Intel Xeon).", "RPBE single point on a slab in our DFT code, with a search for lower electronic states, 2 runs (150 to 152 atoms): 78 to 91 s each on 16 vCPUs (AMD EPYC, Intel Xeon).", "rev-vdW-DF2 force constants of an adsorbate by finite differences in our DFT code (152 atoms): 549 s on 16 vCPUs (AMD EPYC)."]}